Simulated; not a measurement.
{"formula": "Bi2OS2", "space_group": "C2/m", "property": "effective masses", "method": {"name": "r²SCAN+rVV10 without spin–orbit coupling or phonons, as the bare bands' conductivity masses, averaged over each edge's carriers at 300 K", "program": "The DFT code and BoltzTraP2 26.3.1", "known_error": "Without spin–orbit coupling, masses in compounds of Tl, Pb, Bi, Po or At can be far off, and in our tests on two lead chalcogenides were about four times the measured ones or more."}, "notes": ["The layers lie in the bc plane.", "A carrier's mass is the harmonic mean over directions.", "The distance to the next band is the least at one k-point, among the states within 0.1 eV of the edge.", "Spin–orbit coupling on its heavy atoms can change the masses markedly.", "Coordinates of k are in the reciprocal axes of the conventional cell.", "The remaining notes are on the crystal's structure and ground state.", "Without spin–orbit coupling, the gap in r²SCAN+rVV10 of a compound of Pb, Bi or Po can be far wider than the real one, as it is in PbTe and Bi₂Te₃.", "With spin–orbit coupling a gap in r²SCAN+rVV10 is usually too narrow, so it needn't be nearer the real one than the gap without."], "caution": "Some of these results are doubtful; see the notes after them.", "values": {"electron_mass_mₑ": 0.32, "electron_masses_by_direction_mₑ": {"along a": 0.12, "along b": 0.93, "normal to the ab plane": 5.0}, "electron_mass_within_layers_mₑ": 1.2, "electron_density_of_states_mass_mₑ": 1.1, "effective_density_of_conduction_states_at_300_K_per_cm3": 2.7e+19, "conduction_bottom_at": "near k = (1, 0.2, −0.46)", "distance_to_the_next_conduction_band_eV": 0.31, "hole_mass_mₑ": 2.3, "hole_masses_by_direction_mₑ": {"along b": 1.8, "at 5° from a": 2.5, "at 5° from the normal to the ab plane": 2.7}, "hole_mass_within_layers_mₑ": 2.1, "hole_density_of_states_mass_mₑ": 6.8, "effective_density_of_valence_states_at_300_K_per_cm3": 4.4e+20, "valence_top_at": "zone-boundary point k = (0.5, 0.5, −0.5)", "distance_to_the_next_valence_band_eV": 0.17}, "structure": {"cell": {"a": 10.986, "b": 4.108, "c": 10.546, "beta": 102.08}, "sites": [["Bi", "4i", 0.1119, 0, 0.3828], ["Bi", "4i", 0.198, 0, 0.863], ["O", "4i", 0.2421, 0, 0.0705], ["S", "4i", 0.3476, 0, 0.4097], ["S", "4i", 0.4173, 0, 0.7959]], "relaxed_in": "r²SCAN+rVV10", "starting_structure": "a calculated one from the Alexandria database"}, "ground_state": {"method": "r²SCAN+rVV10", "program": "dft", "energy_above_hull_meV_per_atom": 56, "magnetic_order": "none"}, "notes_on_the_results": {"notes": ["HSE06 puts the valence top at zone-boundary point k = (1, 0, −0.5), so the holes' masses may differ from these.", "The remaining notes are on the crystal's structure and ground state.", "The crystal lies 56 meV per atom above another structure of this formula, one from the Materials Project in space group P4/nmm."]}, "run_times": {"this_property": ["r²SCAN+rVV10 single point with band energies, 6 runs (10 atoms, 48 k-points): from 6 s (bands at 64 k-points) to 17 s (bands at 320 k-points) on 16 vCPUs (AMD EPYC), summing to 73 s.", "r²SCAN+rVV10 single point with band energies (10 atoms, 48 k-points, bands at 1 k-point): 10 s on 4 vCPUs (AMD EPYC).", "BoltzTraP2, band interpolation and Boltzmann transport (10 atoms, 5 bands, 656 irreducible k-points): 26 s on 4 vCPUs (AMD EPYC).", "Together these used 22 vCPU-minutes."]}}